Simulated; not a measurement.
{"formula": "Cu2AuF8", "space_group": "C2/m", "property": "effective masses", "method": {"name": "r²SCAN+rVV10 without spin–orbit coupling or phonons, as the bare bands' conductivity masses, averaged over each edge's carriers at 300 K", "program": "The DFT code and BoltzTraP2 26.3.1", "known_error": "Our tests don't cover masses that fail their checks, or that are from a gap under 0.1 eV."}, "notes": ["The remaining notes are on the crystal's structure and ground state.", "Without a U, the gap in r²SCAN+rVV10 of a compound with moments on an open d shell can be several times too narrow.", "r²SCAN+rVV10 can choose the wrong magnetic order, or give one to a crystal that really has none."], "caution": "Some of these results are doubtful; see the notes after them.", "values": {"electron_mass_mₑ": null, "hole_mass_mₑ": null}, "structure": {"cell": {"a": 8.862, "b": 4.983, "c": 8.779, "beta": 132.25}, "sites": [["Cu", "4i", 0.0821, 0, 0.4029], ["Au", "2a", 0, 0, 0], ["F", "4i", 0.1634, 0, 0.6695], ["F", "4i", 0.3281, 0, 0.4883], ["F", "8j", -0.0232, 0.2439, 0.1531]], "relaxed_in": "r²SCAN+rVV10", "starting_structure": "a calculated one from the Alexandria database"}, "ground_state": {"method": "r²SCAN+rVV10", "program": "dft", "energy_above_hull_meV_per_atom": 157, "magnetic_order": "ferromagnetic", "kind_of_order_is_decided_in_this_method": false}, "notes_on_the_results": {"notes": ["Carrier masses, by BoltzTraP2 on the DFT code's bands in r²SCAN+rVV10 without spin–orbit coupling, whose gap is 0.06 eV. They are averaged over the carriers in all of a band edge's valleys at 300 K, with one relaxation time. Below, k is in the reciprocal axes of the conventional cell. The figures in these notes are only a guide, and aren't given as values.", "Electrons, whose edge lies at the zone-boundary point k = (1, 0, −0.5): 0.93 mₑ at 2° from [10−1], 4.87 along [101] and 9.29 along b, with a harmonic mean of 2.17. Their density-of-states mass, that of one band with both spins which would hold as many carriers as all their valleys do, is 1.91 mₑ. At the edge's own wavevector, the next band of its spin lies 2.59 eV higher. Among the states within 0.1 eV of the edge, that vertical distance falls to about 2.20 eV. The other spin's edge lies about 1.10 eV higher.", "Holes, whose edge lies at a point near k = (0.03, 0.52, −0.48): 0.73 mₑ at 14° from c, 7.43 at 14° from the normal to the bc plane and 8.48 along b, with a harmonic mean of 1.86. Their density-of-states mass, that of one band with both spins which would hold as many carriers as all their valleys do, is 2.89 mₑ. At the edge's own wavevector, the next band of its spin lies 0.53 eV lower. Among the states within 0.1 eV of the edge, that vertical distance falls to about 0.39 eV. The other spin's edge lies about 0.17 eV lower.", "With a gap under 0.1 eV the masses are unsure, since a slight error in the levels could close it, or change a light mass greatly.", "The remaining notes are on the crystal's structure and ground state.", "The crystal's relaxation moved far from the starting structure.", "The magnetic order is undecided, since the lowest states are too close to rank with confidence."]}, "run_times": {"this_property": ["r²SCAN+rVV10 single point with band energies, 6 runs (11 atoms, 672 k-points, spin-polarised): from 19 s (bands at 1 k-point) to 31 s (bands at 320 k-points) on 16 vCPUs (AMD EPYC), summing to 2.6 min.", "BoltzTraP2, band interpolation and Boltzmann transport (11 atoms, 7 bands, 628 irreducible k-points): 15 s on 4 vCPUs (Intel Xeon).", "Together these used 43 vCPU-minutes."]}}